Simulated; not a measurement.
{"material": "Al0.67Sc0.33N with Si on 12.5% of the cation sites and compensating vacancies on 4.17% of the cation sites, stress-free", "wanted": "its permittivity, stiffness and piezoelectric constants", "series": ["Wurtzites with 6 Si on cation sites and 2 cation vacancies, in a cell of 48 formula units, stress-free: the host changes", "Al0.67Sc0.33N with 6 X on cation sites and 2 cation vacancies, in a cell of 48 formula units, stress-free: the element X changes", "Al0.67Sc0.33N with 3n Si on cation sites and n cation vacancies, in a cell of 48 formula units, stress-free: the number n changes"], "method": "Plane-wave PAW DFT in our DFT code, at 0 K, in a neutral periodic cell of 48 formula units, Al24Sc16Si6N48, with a smooth cutoff centred at 570 eV (510 in HSE06). Structures were searched with the learned potential PET-MAD, and relaxed on the forces of r²SCAN+rVV10. The cations are in one fixed quasi-random arrangement. Vacancies and guest anions are on the lowest sites that a search of the stress-free phase found. The cell's a and c are relaxed, and it keeps its hexagonal shape. Values in r²SCAN, PBEsol, LDA and HSE06 are each relaxed again in that functional, on its own lattice. Gaps are between the last filled and the first empty level on four k-points that include Γ, after a search for lower electronic states. Optical permittivities and Born charges are by perturbation theory, on k-points that our DFT code refines. The ions' harmonic response, the stiffness and the Berry phases are by finite differences on the k-point (¼, ¼, ¼), and in HSE06 on those four points.", "definitions": "Permittivities are relative and at fixed strain, stiffnesses are at fixed field, and piezoelectric constants are the proper ones. All are those of one domain, with no part from moving walls, hopping defects or a change of phase. Axis 3 is c, from a cation to the anion that it bonds along c, and the tensors are averaged about it. d33f = e33/C33 and e31f = e31 − e33·C13/C33 are a clamped film's, kt² = e33²/(e33² + ε₀·ε33·C33), and the sound speed is the longitudinal one at open circuit. The effective polar frequency is that at which one vibration with all the Born charges' strength would give the ions' part of the permittivity. The shifts are means along axis 3, for a field or a strain along it, and linearity is tested only there. Coordinations are Hoppe's effective ones.", "known_errors": ["Mean errors of r²SCAN+rVV10 against measurements at room temperature, with marks that were set beforehand: undoped wurtzites' stiffness, 5% on 15 values (mark 10%); undoped wurtzites' piezoelectric constants, 17% on 6 values (mark 20%); undoped wurtzites' static permittivity, 8% on 5 values (mark 15%); AlScN's stiffness, 5% on 14 values (mark 10%) and 8% on 6 changes with doping (mark 50%); AlScN's piezoelectric constants e, 10% on 11 values (mark 20%) and 22% on 2 changes with doping (mark 50%); AlScN's piezoelectric constants d, 13% on 7 values (mark 30%); d33 in wurtzite alloys other than AlScN, 57% on 4 values (mark 30%), which misses; their gain in d33, 37% on 6 changes with doping (mark 50%); AlN alloys' coupling, 36% on 7 values (mark 30%) and 65% on 2 changes with doping (mark 50%), which misses; AlN alloys' sound speed, 6% on 5 values (mark 7%) and 20% on 3 changes with doping (mark 50%); AlN alloys' static permittivity, 19% on 8 values (mark 20%); wurtzites' optical permittivity, 12% on 11 values (mark 10%) and 37% on 5 changes with doping (mark 50%), which misses.", "For AlN and its alloys alone, the sizes were off by these amounts: static permittivity −35 to +15% (9 values); constants e −13 to +24% (14 values); constants d −22 to +28% (9 values); coupling −4 to +94% (7 values); stiffness −16 to +14% (19 values); optical permittivity −6 to −3% (3 values).", "Most alloys' measured values are films' or resonators', and laboratories differ by up to about half, so that error may not all be the method's. Strained films, GaN's piezoelectric constants and hosts other than AlN, GaN and ZnO weren't checked against measurements.", "Against denser k-meshes, in three alloys, the semilocal permittivities, stiffnesses and e33 moved by 0.2% at most, and the shears' e by under 2%.", "In 8 polar cells VASP, along our DFT code's patterns of shifts, differed on average by 12.6% in the ions' part of ε33, 1.2% in e33 and 0.3% in C33.", "In 12 nitride alloys, the standard deviation between two or three quasi-random arrangements was 0 to 8% in e33, 1 to 12% in d33f and 0 to 5% in ε33."], "phases": {"wurtzite": {"static_permittivity_33": {"r²SCAN+rVV10": 12.79, "r²SCAN": 12.81, "PBEsol": 13.71, "LDA": 13.47, "HSE06": 12.56}, "static_permittivity_11": {"r²SCAN+rVV10": 9.85, "r²SCAN": 9.87, "PBEsol": 10.43, "LDA": 10.25, "HSE06": 9.6}, "optical_permittivity_33": {"r²SCAN+rVV10": 5.2, "r²SCAN": 5.17, "PBEsol": 5.69, "LDA": 5.65, "HSE06": 4.92}, "optical_permittivity_11": {"r²SCAN+rVV10": 5.02, "r²SCAN": 4.99, "PBEsol": 5.46, "LDA": 5.42, "HSE06": 4.75}, "e33_C_per_m2": {"r²SCAN+rVV10": 2.16, "r²SCAN": 2.09, "PBEsol": 2.3, "LDA": 2.41, "HSE06": 2.17}, "e31_C_per_m2": {"r²SCAN+rVV10": -0.51, "r²SCAN": -0.48, "PBEsol": -0.51, "LDA": -0.55, "HSE06": -0.49}, "e15_C_per_m2": {"r²SCAN+rVV10": -0.27, "r²SCAN": -0.26, "PBEsol": -0.28, "LDA": -0.3, "HSE06": -0.26}, "d33_pm_per_V": {"r²SCAN+rVV10": 15.4, "r²SCAN": 14.4, "PBEsol": 19.3, "LDA": 20.4, "HSE06": 15.4}, "d31_pm_per_V": {"r²SCAN+rVV10": -5.5, "r²SCAN": -5.1, "PBEsol": -6.7, "LDA": -7.2, "HSE06": -5.3}, "d15_pm_per_V": {"r²SCAN+rVV10": -3.0, "r²SCAN": -2.8, "PBEsol": -3.2, "LDA": -3.3, "HSE06": -2.7}, "d33f_pm_per_V": {"r²SCAN+rVV10": 9.65, "r²SCAN": 9.29, "PBEsol": 11.53, "LDA": 11.77, "HSE06": 9.77}, "e31f_C_per_m2": {"r²SCAN+rVV10": -1.64, "r²SCAN": -1.54, "PBEsol": -1.84, "LDA": -2.0, "HSE06": -1.62}, "thickness_coupling_kt2_percent": {"r²SCAN+rVV10": 15.5, "r²SCAN": 14.6, "PBEsol": 17.9, "LDA": 19.2, "HSE06": 16.0}, "C33_GPa": {"r²SCAN+rVV10": 224, "r²SCAN": 225, "PBEsol": 200, "LDA": 205, "HSE06": 222}, "C11_GPa": {"r²SCAN+rVV10": 287, "r²SCAN": 286, "PBEsol": 271, "LDA": 283, "HSE06": 290}, "C12_GPa": {"r²SCAN+rVV10": 137, "r²SCAN": 134, "PBEsol": 133, "LDA": 142, "HSE06": 135}, "C13_GPa": {"r²SCAN+rVV10": 117, "r²SCAN": 114, "PBEsol": 115, "LDA": 123, "HSE06": 116}, "C44_GPa": {"r²SCAN+rVV10": 93, "r²SCAN": 93, "PBEsol": 87, "LDA": 91, "HSE06": 95}, "sound_speed_along_c_km_per_s": {"r²SCAN+rVV10": 8.88, "r²SCAN": 8.89, "PBEsol": 8.51, "LDA": 8.57, "HSE06": 8.88}, "gap_eV": {"r²SCAN+rVV10": 2.7, "r²SCAN": 2.73, "PBEsol": 2.33, "LDA": 2.31, "HSE06": 3.59}, "lattice_constants_A": {"r²SCAN+rVV10": [3.243, 4.985], "r²SCAN": [3.247, 5.0], "PBEsol": [3.249, 4.974], "LDA": [3.224, 4.924], "HSE06": [3.246, 4.986]}, "what_explains_them_in_r²SCAN+rVV10": {"c_over_a": 1.537, "mean_u": 0.3973, "least_and_most_buckling_of_a_column_A": [0.02, 0.71], "volume_per_cation_site_A3": 22.71, "density_g_per_cm3": 3.363, "by_element": {"Al": {"coordination": 3.9, "bond_A": 1.901, "bader_charge_e": 2.49, "born_charge_11_33_e": [2.66, 2.75], "shift_against_N_pm_per_MV_per_cm": 0.28, "shift_against_N_pm_per_percent_of_strain": 1.06}, "Sc": {"coordination": 4.0, "bond_A": 2.076, "bader_charge_e": 1.88, "born_charge_11_33_e": [3.04, 3.28], "shift_against_N_pm_per_MV_per_cm": 0.43, "shift_against_N_pm_per_percent_of_strain": 1.97}, "Si": {"coordination": 3.9, "bond_A": 1.769, "bader_charge_e": 3.14, "born_charge_11_33_e": [3.28, 3.42], "shift_against_N_pm_per_MV_per_cm": 0.19, "shift_against_N_pm_per_percent_of_strain": 0.46}, "N": {"coordination": 3.4, "bond_A": 1.908, "bader_charge_e": -2.27, "born_charge_11_33_e": [-2.75, -2.9]}}, "largest_shear_stress_that_the_held_shape_leaves_GPa": 0.8, "vacancies'_and_guest_anions'_sites": [{"what": "cation vacancy", "bonded_sites": ["N", "N", "N", "N"], "nearest_dopant_A": 3.1, "nearest_vacancy_A": 5.9}, {"what": "cation vacancy", "bonded_sites": ["N", "N", "N", "N"], "nearest_dopant_A": 3.1, "nearest_vacancy_A": 5.9}], "effective_polar_frequency_11_33_per_cm": [600, 502], "ions'_part_of_the_permittivity_33": {"linear": 7.59, "between fields of ±1 MV/cm": 7.58}, "with_the_ions_clamped": {"e33_C_per_m2": -0.53, "C33_GPa": 389}, "ions'_part_of_e33_C_per_m2": {"linear": 2.69, "between strains of ±0.5%": 2.69}}}}, "changes": {"from": "AlN with Sc on 33.3% of the cation sites, stress-free", "the wurtzite phase's static permittivity along c": {"r²SCAN+rVV10": -0.14, "r²SCAN": -0.08, "PBEsol": -0.2, "LDA": -0.29, "HSE06": -0.22, "methods_agree_on_the_sign": "yes"}, "the wurtzite phase's e33, in C/m²": {"r²SCAN+rVV10": -0.36, "r²SCAN": -0.32, "PBEsol": -0.39, "LDA": -0.44, "HSE06": -0.36, "methods_agree_on_the_sign": "yes"}, "the wurtzite phase's d33 with its plane clamped, in pm/V": {"r²SCAN+rVV10": -2.41, "r²SCAN": -2.03, "PBEsol": -2.99, "LDA": -3.52, "HSE06": -2.4, "methods_agree_on_the_sign": "yes"}, "the wurtzite phase's thickness coupling kt², in %": {"r²SCAN+rVV10": -5.5, "r²SCAN": -4.7, "PBEsol": -6.1, "LDA": -7.2, "HSE06": -5.4, "methods_agree_on_the_sign": "yes"}, "the wurtzite phase's C33, in GPa": {"r²SCAN+rVV10": 15, "r²SCAN": 12, "PBEsol": 15, "LDA": 18, "HSE06": 14, "methods_agree_on_the_sign": "yes"}}, "r²SCAN+rVV10_structure_of_the_wurtzite_phase": {"cell_A": [[9.73, 0.0, 0.0], [0.0, 11.235, 0.0], [0.0, 0.0, 9.971]], "fractional_positions": {"Al": "0.9965 0.0086 0.0023; 0.1623 0.2380 0.9973; 0.0011 0.1629 0.2513; 0.9958 0.0054 0.5061; 0.9916 0.1711 0.7529; 0.1574 0.9246 0.2598; 0.9950 0.6620 0.7388; 0.1594 0.9170 0.7524; 0.3305 0.1672 0.2628; 0.5110 0.4095 0.2690; 0.5099 0.2493 0.5005; 0.5044 0.7473 0.9993; 0.5126 0.9174 0.2616; 0.5102 0.7488 0.5087; 0.5080 0.9083 0.7487; 0.8306 0.2478 0.0009; 0.6727 0.1638 0.2614; 0.6724 0.9988 0.5081; 0.8334 0.2553 0.5034; 0.6699 0.1678 0.7517; 0.8371 0.9205 0.2596; 0.6877 0.4988 0.5076; 0.6751 0.6632 0.7499; 0.8394 0.9221 0.7472", "Sc": "0.1700 0.4140 0.2317; 0.0016 0.5011 0.9776; 0.1499 0.7578 0.0052; 0.1602 0.7511 0.4901; 0.3371 0.9932 0.0010; 0.4937 0.2624 0.0032; 0.3372 0.9939 0.4893; 0.3271 0.1632 0.7340; 0.4990 0.4191 0.7306; 0.3388 0.6684 0.2272; 0.3237 0.4956 0.4743; 0.3264 0.6608 0.7666; 0.6726 0.0038 0.9985; 0.8434 0.4163 0.2496; 0.8287 0.7540 0.9944; 0.6725 0.6627 0.2490", "Si": "0.1534 0.2558 0.4998; 0.1536 0.4093 0.7572; 0.9921 0.6784 0.2628; 0.8352 0.4160 0.7566; 0.6558 0.4940 0.9955; 0.8303 0.7536 0.5044", "N": "0.9960 0.0020 0.1966; 0.1669 0.2282 0.1864; 0.0021 0.1695 0.4479; 0.1570 0.3903 0.4301; 0.9989 0.0090 0.6933; 0.1412 0.2619 0.6799; 0.9926 0.1681 0.9414; 0.1570 0.3890 0.9297; 0.0026 0.5378 0.1892; 0.1428 0.7591 0.2230; 0.9701 0.6843 0.4364; 0.1490 0.9295 0.4454; 0.9942 0.4879 0.7346; 0.1515 0.7543 0.7015; 0.9891 0.6723 0.9224; 0.1519 0.9315 0.9414; 0.3379 0.9973 0.2251; 0.5021 0.2443 0.2216; 0.3193 0.1815 0.4626; 0.5220 0.4147 0.4665; 0.3353 0.9796 0.7009; 0.5112 0.2394 0.6893; 0.3253 0.1655 0.9395; 0.5185 0.4257 0.9294; 0.3516 0.4922 0.2499; 0.5183 0.7657 0.1872; 0.3497 0.6815 0.4461; 0.5235 0.9085 0.4505; 0.2958 0.4846 0.6944; 0.5157 0.7434 0.6983; 0.3326 0.6865 0.9733; 0.5130 0.9030 0.9353; 0.6732 0.0013 0.2101; 0.8371 0.2363 0.1903; 0.6742 0.1605 0.4529; 0.8179 0.4043 0.4401; 0.6725 0.0011 0.6993; 0.8321 0.2624 0.6996; 0.6716 0.1761 0.9387; 0.8099 0.4130 0.9390; 0.6570 0.4877 0.1732; 0.8491 0.7601 0.2015; 0.6803 0.6705 0.4602; 0.8335 0.9112 0.4549; 0.7005 0.5034 0.6956; 0.8340 0.7541 0.6848; 0.6591 0.6471 0.9445; 0.8473 0.9252 0.9334"}}, "run_times": ["one phase's search with PET-MAD, and its r²SCAN+rVV10 relaxations in our DFT code, 2 runs (94 atoms): 715 to 1,849 s each on 8 vCPUs (AMD EPYC).", "r²SCAN+rVV10 relaxations and responses to fields and strains, for 1 phase, in our DFT code (94 atoms): 781 s on 16 vCPUs (AMD EPYC).", "the phases relaxed again in r²SCAN, in our DFT code, with steps from PET-MAD (94 atoms): 57 s on 8 vCPUs (AMD EPYC).", "r²SCAN relaxations and responses to fields and strains, for 1 phase, in our DFT code (94 atoms): 561 s on 16 vCPUs (AMD EPYC).", "the phases relaxed again in PBEsol, in our DFT code, with steps from PET-MAD (94 atoms): 55 s on 8 vCPUs (AMD EPYC).", "PBEsol relaxations and responses to fields and strains, for 1 phase, in our DFT code (94 atoms): 442 s on 16 vCPUs (AMD EPYC).", "the phases relaxed again in LDA, in our DFT code, with steps from PET-MAD (94 atoms): 43 s on 8 vCPUs (AMD EPYC).", "LDA relaxations and responses to fields and strains, for 1 phase, in our DFT code (94 atoms): 384 s on 16 vCPUs (AMD EPYC).", "HSE06 relaxations and responses to fields and strains, for 1 phase, in our DFT code (94 atoms): 155 s on one H200."]}